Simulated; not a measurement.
{"formula": "Cu2TaSe4", "space_group": "P-42m", "property": "relaxed structure and formation energy", "method": {"name": "r²SCAN+rVV10", "program": "dft", "known_error": "On layered crystals in our tests, it missed measured formation enthalpies by 0.08 eV per atom and volumes by 1.9% on average. Its competing phases and elements may have used any of our builds. Put on one zero, their energies agreed within 0.13 meV per atom in nine of ten, but about one magnetic run in fifty ended in another state."}, "notes": ["A learned potential took the relaxation's first steps, and DFT finished it. No distortion of lower symmetry was looked for, except any that an order of spins or orbitals brings, so the crystal may be unstable against one.", "The values with spin–orbit coupling rest on a further run, with no atom moved and the spins started along c. All the others leave it out.", "The hull is built from a list of measured and predicted phases of these elements, in the same method. Most of those were relaxed by a learned potential and then loosely by DFT, which in a few left the potential's cell as it was.", "In our tests the cohesive energies of 22 transition metals missed by 0.4 eV per atom on average, and a compound carries its elements' errors in proportion.", "The states at the Fermi level are averaged over about 0.1 eV.", "The formation energy is relative to fcc Cu, bcc Ta and trigonal Se.", "Our list of phases has no other structure of this formula, so none was compared."], "caution": "Some of these results are doubtful; see the notes after them.", "values": {"formation_energy_eV_per_atom": -0.489, "energy_above_hull_meV_per_atom": 89, "cohesive_energy_eV_per_atom": 4.4, "band_gap_eV": 0.0, "states_at_fermi_level_per_eV_per_atom": 0.6, "unenhanced_sommerfeld_coefficient_mJ_per_K2_per_mol_of_atoms": 1.41, "density_g_per_cm3": 6.15, "volume_Å3_per_atom": 24.06, "magnetic_order": "ferromagnetic", "kind_of_order_is_decided_in_this_method": false, "net_moment_μB_per_formula_unit": 0.67, "formation_energy_with_spin_orbit_eV_per_atom": -0.488, "band_gap_with_spin_orbit_eV": 0.0, "states_at_fermi_level_with_spin_orbit_per_eV_per_atom": 0.61, "dimensions_of_bonding": 2, "is_polar": false, "nearest_neighbours_Å": {"Cu–Se": 2.41, "Ta–Se": 2.42}, "neighbours": {"Cu": "4 Se at 2.41 Å and 2 Ta at 2.85 Å [CuSe₄ tetrahedron, angles 107 to 113°]", "Ta": "4 Se at 2.42 Å and 4 Cu at 2.85 Å [TaSe₄ tetrahedron, angles 107 to 114°]", "Se": "2 Cu at 2.41 Å and 1 Ta at 2.42 Å"}, "lowest_mixture_of_other_formulas": [{"formula": "Cu3TaSe4", "space_group": "P-43m", "share_of_atoms": 0.762, "formation_energy_eV_per_atom": -0.567, "structure_is_from": "the Materials Project"}, {"formula": "TaSe3", "space_group": "P2_1/m", "share_of_atoms": 0.191, "formation_energy_eV_per_atom": -0.762, "structure_is_from": "the Materials Project"}, {"formula": "Se", "share_of_atoms": 0.048}], "energy_above_that_mixture_meV_per_atom": 89}, "structure": {"cell": {"a": 5.703, "c": 5.178}, "sites": [["Cu", "2e", 0.5, 0, 0], ["Ta", "1a", 0, 0, 0], ["Se", "4n", 0.2513, 0.2513, 0.2553]], "relaxed_in": "r²SCAN+rVV10", "before_relaxation": {"source": "a calculated one from the Alexandria database", "space_group": "P-42m", "cell": {"a": 5.775, "c": 5.702}, "sites": [["Cu", "2e", 0.5, 0, 0], ["Ta", "1a", 0, 0, 0], ["Se", "4n", 0.2481, 0.2481, 0.2372]]}}, "notes_on_the_results": {"notes": ["Through its 4 Se, Cu shares edges with 2 Ta, and corners with 4 Cu (Cu–Se–Cu 113°). Through its 4 Se, Ta shares edges with 4 Cu.", "The strongest bonds, judged by their lengths, form layers, and the shortest contact between those is Se–Se at 3.80 Å.", "The magnetic order is undecided, since the lowest states are too close to rank with confidence. DFT often gives a metal weak moments that the real one lacks, so this one's may not be real."]}, "run_times": {"relaxation_and_ground_state": ["The learned potential PET-MAD, first guess at the structure, which DFT may not use (7 atoms): 15 s on 4 vCPUs (AMD EPYC).", "r²SCAN+rVV10 single point, 7 runs (7 atoms): from 7 s (180 k-points, light settings) to 34 s (180 k-points, spin-polarised, light settings) on 4 vCPUs (AMD EPYC), summing to 1.9 min.", "r²SCAN+rVV10 single point, 4 runs (14 atoms, spin-polarised, light settings): from 14 s (100 k-points) to 30 s (90 k-points) on 16 vCPUs (AMD EPYC), summing to 85 s.", "r²SCAN+rVV10 relaxation, 4 runs (7 atoms): from 9 s (250 k-points, spin-polarised, 2 steps) to 28 s (504 k-points, spin-polarised, 5 steps) on 16 vCPUs (AMD EPYC), summing to 77 s.", "r²SCAN+rVV10 single point with band energies, 2 runs (7 atoms, 504 k-points, spin-polarised): 19 s (bands at 20 k-points) and 23 s (bands at 138 k-points) on 16 vCPUs (AMD EPYC).", "r²SCAN+rVV10 single point with density of states (7 atoms, 108 k-points, 864-point k-mesh for the density of states, spin-polarised): 14 s on 16 vCPUs (AMD EPYC).", "r²SCAN+rVV10+SOC single point with density of states (7 atoms, 108 k-points, 864-point k-mesh for the density of states): 25 s on 16 vCPUs (AMD EPYC).", "Together these used 73 vCPU-minutes."]}}